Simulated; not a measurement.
{"material": "amorphous As₃₉Ge₃₀Se₃₁", "family": "selector and phase-change alloys", "design": {"base": "Se", "second": "As", "second_percent": 39, "third": "Ge", "third_percent": 30, "fourth": null, "fourth_percent": 0}, "nominal_atomic_percent": {"As": 39.0, "Ge": 30.0, "Se": 31.0}, "method": "One cell of this glass, which learned potentials quenched from the melt and DFT then relaxed. One cell's values scatter about the glass's. The melts were cooled under a load, which was chosen to bring six trial glasses near their measured densities. So fast a quench leaves more disorder than a real glass has, and the composition may really crystallise or unmix. VASP then calculated the cells in r²SCAN+rVV10 at one k-point, without spin. A cell counts as relaxed if no force is over 0.15 eV/Å. A learned potential proposes how the ions follow a strain or a field, and directions in which it slides are pinned. That can leave one cell's modulus a fifth too high. The moduli are Voigt's averages, an upper bound. Neighbours are counted within 0.4 Å of the sum of their covalent radii but not across four-membered rings, and their means are over the atoms. The mean bond length averages each kind of bond's median. The formation energy is from the elements' crystals and molecules, whose runs had their own cutoff and k-meshes, with no correction. The electrons' responses are plain r²SCAN's. The spectrum is of independent electrons on a finer mesh, with the empty bands raised by HSE06's shift. Tauc's line is fitted where α is 100,000 to 400,000 per cm. The index is at 1550 nm, from that spectrum alone. The index leaves out the defects' absorption, below the Tauc gap or under 0.25 eV in r²SCAN. A nearly gapless cell's index can be a fifth from the others'.", "check_against_measurements": {"summary": "Against measurements on chalcogenide films and glasses, this method's mean error, and its root-mean-square error in a change, were: density 3% low and 4% (32 cases, and 1 with no value); Young's modulus 14% low and 20% (32 cases); index 7% high and 11% (18 cases); dielectric constant κ 4% high and 24% (8 cases, and 2 with no value); Tauc gap 22% low and 29% (27 cases). Over amorphous materials of all sorts, they were 1% high and 2% for 50 bond lengths, and 1% high and 13% for 53 coordination numbers. Between like materials the Tauc gap did no better than predicting no change. There were too few cases to judge dielectric constant κ. No formation energy or thermal conductivity was compared.", "properties": {"density": {"bar": "met", "least_change_taken_as_resolved": "10%"}, "Young's modulus": {"bar": "missed, with an error in a change of 20%, against a bar of 13% and 44% for predicting no change", "least_change_taken_as_resolved": "22%"}, "refractive index": {"bar": "missed, with an error in a change of 11%, against a bar of 3.5% and 22% for predicting no change", "least_change_taken_as_resolved": "13%"}, "mean bond length": {"bar": "missed, with an error in a change of 2.7% among films, against a bar of 2% and 22% for predicting no change", "least_change_taken_as_resolved": "4%"}, "mean coordination number": {"bar": "missed, with an error in a change of 13% (15% among films), against a bar of 10% and 69% for predicting no change", "least_change_taken_as_resolved": "17%"}}, "failed": {"Tauc gap, between like materials": "an error in a change of 29%, against a bar of 9% and 24% for predicting no change"}}, "atoms_in_the_cell": {"As": 40, "Ge": 31, "Se": 32}, "density_g_per_cm3": 4.675, "youngs_modulus_gpa": 28.989, "mean_coordination": 2.99, "mean_bond_length_angstrom": 2.453, "formation_energy_ev_per_atom": -0.025, "bulk_modulus_gpa": 21.891, "shear_modulus_gpa": 11.33, "failures": [], "structure_from_the_learned_potential": {"cubic_cell_side_angstrom": 14.026, "positions_angstrom": {"As": [[2.746, 10.455, 4.119], [11.225, 5.485, 2.123], [8.903, 8.32, 9.629], [10.717, 8.68, 2.128], [8.03, 0.273, 7.168], [10.317, 4.741, 9.048], [4.956, 2.862, 11.511], [1.306, 13.643, 1.168], [7.21, 9.125, 0.436], [7.856, 13.776, 4.743], [8.958, 11.321, 11.644], [8.076, 6.559, 5.758], [9.339, 5.407, 0.43], [2.806, 13.571, 10.871], [7.885, 3.952, 1.89], [2.407, 11.596, 0.335], [1.889, 6.167, 1.153], [13.315, 12.656, 2.196], [7.4, 12.77, 12.979], [13.946, 13.99, 13.162], [1.447, 1.353, 11.768], [2.708, 6.939, 3.332], [9.613, 12.724, 8.193], [10.064, 1.499, 6.455], [8.743, 1.866, 0.753], [9.819, 3.913, 3.418], [1.886, 8.543, 7.046], [8.396, 7.917, 2.23], [10.633, 10.36, 0.305], [11.176, 8.844, 10.518], [0.125, 4.539, 6.094], [0.175, 11.647, 12.32], [10.921, 7.253, 12.46], [9.771, 12.253, 1.673], [0.909, 3.615, 3.912], [10.093, 3.307, 13.262], [10.307, 0.032, 4.487], [5.407, 8.906, 4.832], [4.928, 0.665, 10.299], [5.153, 7.224, 3.056]], "Ge": [[3.567, 7.36, 13.694], [8.244, 3.683, 9.832], [0.426, 10.851, 3.407], [4.888, 8.82, 1.22], [5.788, 7.117, 6.499], [10.139, 0.454, 9.896], [8.65, 3.498, 5.701], [1.492, 1.665, 5.267], [3.761, 9.557, 8.416], [13.039, 10.939, 0.429], [3.46, 4.266, 0.803], [10.751, 10.82, 3.51], [12.513, 1.588, 7.496], [2.815, 12.264, 5.793], [9.445, 6.252, 10.813], [9.523, 6.783, 7.744], [12.05, 3.707, 0.613], [3.868, 12.881, 12.943], [3.053, 4.711, 4.233], [7.553, 11.487, 1.054], [10.383, 1.672, 2.621], [13.132, 6.256, 12.005], [3.281, 2.297, 13.2], [0.408, 12.467, 6.51], [7.861, 8.723, 4.52], [3.986, 5.334, 6.471], [4.546, 3.595, 8.169], [4.028, 10.989, 2.068], [2.516, 7.574, 11.312], [12.646, 7.676, 8.9], [12.618, 11.513, 10.23]], "Se": [[5.196, 5.55, 13.815], [13.857, 4.271, 13.162], [13.958, 13.211, 8.689], [3.169, 9.914, 10.698], [0.062, 9.155, 1.751], [8.128, 1.466, 10.705], [11.871, 2.001, 9.977], [7.091, 2.046, 4.407], [5.591, 11.384, 12.234], [13.461, 5.596, 9.741], [11.612, 7.5, 6.79], [11.939, 3.708, 6.118], [4.418, 11.722, 7.492], [1.285, 2.777, 7.399], [6.87, 4.053, 7.942], [13.326, 10.579, 5.559], [13.674, 0.191, 5.029], [2.327, 6.326, 7.864], [0.408, 9.212, 8.837], [4.396, 3.353, 2.825], [4.715, 0.681, 0.21], [10.775, 12.951, 11.704], [0.354, 8.216, 12.447], [7.856, 11.804, 9.529], [4.292, 1.237, 8.063], [5.68, 8.129, 8.65], [5.926, 12.308, 2.635], [3.446, 0.348, 4.829], [3.613, 4.333, 10.2], [12.64, 1.781, 1.883], [9.072, 10.588, 5.29], [7.496, 5.111, 11.58]]}}, "structure_relaxed_by_dft": {"cubic_cell_side_angstrom": 14.031, "positions_angstrom": {"As": [[2.574, 10.406, 4.126], [11.272, 5.425, 2.063], [8.994, 8.422, 9.721], [10.832, 8.669, 2.241], [8.059, 0.307, 7.163], [10.36, 4.801, 9.082], [5.015, 2.848, 11.524], [1.339, 13.643, 1.066], [7.25, 9.146, 0.515], [7.872, 13.84, 4.716], [8.966, 11.356, 11.677], [8.055, 6.587, 5.8], [9.331, 5.367, 0.415], [2.873, 13.525, 10.852], [7.893, 3.824, 1.858], [2.405, 11.542, 0.281], [1.899, 6.128, 1.148], [13.315, 12.676, 2.007], [7.459, 12.79, 13.092], [13.98, 13.997, 13.042], [1.524, 1.33, 11.68], [2.764, 6.893, 3.317], [9.627, 12.735, 8.229], [10.086, 1.552, 6.426], [8.828, 1.753, 0.753], [9.831, 3.893, 3.394], [1.968, 8.493, 6.963], [8.448, 7.948, 2.322], [10.6, 10.29, 0.357], [11.287, 8.895, 10.613], [0.128, 4.59, 6.111], [0.188, 11.605, 12.199], [11.046, 7.252, 12.524], [9.875, 12.182, 1.842], [0.919, 3.626, 3.947], [10.085, 3.278, 13.239], [10.341, 0.04, 4.499], [5.354, 8.905, 4.819], [4.978, 0.654, 10.275], [5.208, 7.147, 3.071]], "Ge": [[3.582, 7.363, 13.7], [8.278, 3.734, 9.868], [0.334, 10.855, 3.219], [4.909, 8.791, 1.271], [5.774, 7.148, 6.508], [10.185, 0.515, 9.898], [8.686, 3.563, 5.727], [1.417, 1.66, 5.296], [3.734, 9.572, 8.408], [13.02, 10.917, 0.271], [3.484, 4.24, 0.804], [10.597, 10.676, 3.72], [12.513, 1.665, 7.535], [2.614, 12.212, 5.786], [9.509, 6.313, 10.88], [9.484, 6.821, 7.826], [12.087, 3.671, 0.543], [3.918, 12.838, 12.948], [3.089, 4.672, 4.256], [7.559, 11.484, 1.208], [10.469, 1.652, 2.623], [13.197, 6.219, 11.982], [3.314, 2.263, 13.192], [0.154, 12.447, 6.481], [7.807, 8.735, 4.593], [4.025, 5.321, 6.486], [4.558, 3.635, 8.227], [3.961, 10.942, 2.097], [2.588, 7.497, 11.299], [12.672, 7.756, 8.87], [12.55, 11.56, 10.219]], "Se": [[5.233, 5.557, 13.892], [13.896, 4.179, 13.059], [13.922, 13.201, 8.708], [3.163, 9.871, 10.691], [0.036, 9.131, 1.591], [8.123, 1.478, 10.622], [11.902, 2.071, 10.052], [7.137, 2.112, 4.389], [5.684, 11.314, 12.361], [13.528, 5.667, 9.672], [11.535, 7.544, 6.814], [11.941, 3.738, 6.144], [4.242, 11.775, 7.495], [1.288, 2.84, 7.414], [6.879, 4.143, 8.003], [12.818, 10.628, 5.137], [13.563, 0.236, 5.009], [2.332, 6.326, 7.907], [0.335, 9.393, 8.527], [4.36, 3.25, 2.821], [4.727, 0.626, 0.245], [10.793, 12.996, 11.722], [0.418, 8.176, 12.384], [7.808, 12.026, 9.631], [4.309, 1.277, 8.059], [5.687, 8.214, 8.633], [5.85, 12.283, 2.714], [3.326, 0.284, 4.846], [3.657, 4.382, 10.275], [12.726, 1.792, 1.847], [9.067, 10.542, 5.535], [7.564, 5.147, 11.652]]}}, "run_times": ["melt and quench on a learned NEP in LAMMPS, and an anneal on PET-MAD-S 1.6, 6 runs (97 to 103 atoms): 809 to 1,184 s each on 4 vCPUs (AMD EPYC, Intel Xeon).", "r²SCAN+rVV10 relaxation in VASP, 6 runs (97 to 103 atoms): 325 to 672 s each on 16 vCPUs (AMD EPYC, Intel Xeon).", "r²SCAN response to a field in VASP, 4 runs (97 to 103 atoms): 1,363 to 2,671 s each on 16 vCPUs (AMD EPYC, Intel Xeon).", "r²SCAN+rVV10 force constants in VASP, 3 runs (97 to 103 atoms): 540 to 749 s each on 16 vCPUs (AMD EPYC).", "r²SCAN+rVV10 elastic constants in VASP, 6 runs (97 to 103 atoms): 839 to 2,126 s each on 16 vCPUs (AMD EPYC, Intel Xeon).", "HSE06 levels in VASP, 4 runs (97 to 103 atoms): 218 to 288 s each on 16 vCPUs (AMD EPYC, Intel Xeon).", "r²SCAN optical spectrum in VASP, 4 runs (97 to 103 atoms): 335 to 767 s each on 16 vCPUs (AMD EPYC, Intel Xeon).", "r²SCAN+rVV10 force constants in VASP, with no result: 363 s on 16 vCPUs (AMD EPYC)."]}